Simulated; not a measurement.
{"formula": "Mg6In2Al", "space_group": "P-62m", "property": "Bader charges", "method": {"name": "r²SCAN, with Bader's analysis of the density", "program": "our DFT code", "known_error": "In our tests on over 100 crystals, our DFT code's and VASP's mean charges of an element differed by 0.01 e in the median, and by about 0.3 e at most, in perchlorates, where our DFT code's match a calculation with all the electrons."}, "notes": ["A Bader charge is not an oxidation state: in a salt it's usually smaller, and in an alloy it also counts how the atoms share the space.", "Our own script averages the atoms' charges, and gives any maximum of the density on a bond between two like atoms of a non-metal or metalloid to those atoms.", "Electrons between the atoms, as in an electride, count as an atom's unless the density has a maximum there."], "values": {"mean_charges_e": {"Mg": 1.39, "In": -2.59, "Al": -3.14}, "mean_basin_volumes_Å3": {"Mg": 8.6, "In": 48.4, "Al": 48.3}}, "structure": {"cell": {"a": 8.25, "c": 3.336}, "sites": [["Mg", "3f", 0.2844, 0, 0], ["Mg", "3g", 0.6355, 0, 0.5], ["In", "2c", "1/3", "2/3", 0], ["Al", "1b", 0, 0, 0.5]], "relaxed_in": "r²SCAN", "starting_structure": "a calculated one from the Alexandria database"}, "ground_state": {"method": "r²SCAN", "program": "our DFT code", "energy_above_hull_meV_per_atom": 11, "magnetic_order": "none"}, "run_times": {"this_property": ["Our DFT code, r²SCAN single point with Bader charges (9 atoms, 540 k-points): 23 s on 4 vCPUs (AMD EPYC)."]}}